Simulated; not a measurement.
{"title": "A matched pair for the selective deposition of HfO₂: HfCl₄, with AcOH as the inhibitor, on Ru(0001) and on HfO₂", "precursor": "HfCl₄ [hafnium tetrachloride]", "inhibitor": "AcOH [acetic acid]", "co-reactant": "H₂O [water]", "series": ["Selective deposition: each precursor, after AcOH [acetic acid], on two surfaces. The first is bare Ru(0001), and the second is amorphous HfO₂ with 6.7 OH per nm²", "Selective deposition: HfCl₄ [hafnium tetrachloride], after each inhibitor, on two surfaces. The first is bare Ru(0001), and the second is amorphous HfO₂ with 6.7 OH per nm²"], "method": "Plane-wave PAW DFT, on periodic slabs. Learned potentials quenched any glass and proposed the poses and paths, and r²SCAN+rVV10 refined the lowest, so it gives the structures, bond lengths and charges. The other functionals' energies are single points on those structures, with hybrids only where the slab has a gap. A lower pose or path may exist, and only a few sorts of first reaction were searched. On a layer those were up to three sorts at what is left of the surface, and one attack on the inhibitor.", "known_errors": "Such calculations failed our test of whether they predict a measured selectivity. A kinetic rule, which we fixed beforehand, turned their energies into a call of growth on one surface, on the other, or with no selectivity. It was right for 22 of 50 published cases (44%), where always saying “no selectivity” is right for 25. Of the 25 selective cases it got 6 and had 3 backwards, and it called 9 of the other 25 selective. Where all the functionals agreed it was right for 19 of 38. On 24 further cases it got 11, as does that same guess. This tests the slabs, the energies and that rule together, and says nothing of any one energy's accuracy. The simpler comparisons of rates that are given here weren't tested themselves, and neither they nor the methods' agreement should be read as a forecast of whether or where a film grows. Each surface is one small, ideal patch, which is taken to stay as it is. A rate is that of the most reactive site that was found, however scarce, so a face with few such sites can seem as reactive as one with many. Steps, grain boundaries, dirt, later reactions, the precursor's decomposition in the gas and the growth of nuclei are left out, so a ratio of first steps' rates isn't a film's selectivity. This method's transition states missed our check against measurements: r²SCAN+rVV10 put 18 of 19, mostly of small molecules on silicon and metals, lower against the gas than experiments do, and was off by 0.38 eV on average (76% of their mean size, or 3.7 decades in a rate at 250 °C), and rev-vdW-DF2 by 0.30 eV (59%). A second check judged r²SCAN+rVV10's mean errors by pass marks that we fixed beforehand. Its measurements are mostly of small molecules, and its desorptions mostly of weakly bound ones, near 200 K. The 55 free-energy barriers to desorption from metals were 22% off, mostly too high, which passes, but is no better than guessing one value for all (rev-vdW-DF2 was 30% off, mostly too low, and misses). Without Au and Ag r²SCAN+rVV10's error is 32%, which would miss. The 31 on bare oxides and graphite were 18% off, which passes (rev-vdW-DF2 was 29% off, and misses). The 20 prefactors of desorption were 1.5 decades off, mostly too high, which only just passes, but is no better than guessing one value for all. The 16 free-energy barriers to a first reaction on metals were 26% off, mostly too low, which misses (rev-vdW-DF2 was 26% off, mostly too low, and misses). The 14 free-energy barriers to a layer's decomposition on metals were 51% off, mostly too high, which misses, and is no better than guessing one value for all (rev-vdW-DF2 was 50% off, and misses). The worst was four times too high, in a perfect layer that left its fragments no free site, and 3 more layers gave no value. The 10 chances that a precursor reacts at a collision were 4.2 decades off, too high in 8, which misses, and is no better than guessing one value for all (rev-vdW-DF2 was 4.0 decades off, too high in 8, and misses). About half of those references are our estimates from the dose that saturates a face, whereas the calculation is for its best site. The 12 chances that H₂ or CH₄ reacts at a collision with a metal were 1.6 decades off, too high in 12, which passes (rev-vdW-DF2 was 1.0 decades off, too high in 10, and passes). The 43 full layers' densities were 27% off, which misses. On metals the outcome was right for 42 of 43 molecules that react on heating, and 18 of 27 that leave whole, which misses. Another 5 of its slowest cases hadn't ended. No rate was checked for a precursor of Mo, Ru or Hf, on a native oxide, or for any precursor on a layer.", "definitions": "Energies are electronic ones, in eV, with no zero-point term. A binding energy, a top and a reaction energy count from the surface and the molecule apart, and are negative where they lie lower. A reaction's top is its highest saddle, or what stands in for one, and its products may lie higher still. Its barrier is that top above the whole molecule's bound state, as it's given. No barrier was searched between that state and the gas or a path's start, so the desorption barrier is taken as the binding's size. A reaction's values are those of the site where its path was followed, and its product may lie lower at another. A table of the fastest reaction's rates takes each method's own fastest at each temperature. But on a layer each reaction's way in from the gas was followed too, and gives the top where it's the harder step. A layer's loss counts from the intact layer, with any co-reactant apart. It's that of one of the better-held molecules, so a weaker one may go sooner, and the last ones later. A method that has no value for it is given r²SCAN+rVV10's in the fates. Those and the uptakes are a freshly dosed layer's, before any co-reactant. A star marks what is bound to the surface, and ·H a molecule or ligand that has taken up a hydrogen.", "rates": {"about": "Rates are by transition-state theory, from each named method's energies on r²SCAN+rVV10's structures, with a value for each temperature. The spread is the range of the methods' logarithms. rev-vdW-DF2 and optB88-vdW are close kin, so their agreement shows little. Gases are ideal, with their translation, rigid rotation, symmetry number and spin. Calculated vibrations are r²SCAN+rVV10's harmonic ones, of the whole molecule and of the surface's light atoms that it engages. A small imaginary one counts as real, and any under 50 cm⁻¹ is raised to that. Vibrations from the clean face are r²SCAN+rVV10's harmonic ones for the same sort of state without the inhibitor, so they leave out any entropy that crowding takes. Estimated vibrations come from a rule of ours, which turns a gas's rigid motions into soft vibrations and is fitted to calculated ones, so their prefactors are only typical ones. On 919 calculated states, most of them outside that fit, it misses the free energy's thermal part by 12% on average (about 13-fold in a rate at 280 °C), and by far more with bulky ligands, so it's shifted to match a like calculated state where there is one. Every site is taken to cover 0.2 nm², to match the calculated one, to ignore its neighbours and to trap each molecule that strikes it while it's empty. Desorption follows from that by detailed balance. “At once” marks a constant over kT/h, about 10¹³ s⁻¹, where this theory fails and no spread is given. A reaction's rate is how fast an unreacted site is converted for good, if that were its only reaction. A product can fall back until its by-product leaves, or until a further step uses it up, which is assumed to take a second. Only the time that a site spends unreacted is counted, so a rate can exceed that step's. A reaction with no barrier, whose product lies below the bound molecule, is taken straight from the gas, with no wait as that molecule, so its rate is an upper limit. A layer's group that leaves as a molecule counts as lost only once it's in the gas. An H atom that splits off an arriving molecule on a metal is assumed not to return. The rate includes the wait for a molecule, so it can't exceed the collisions, and methods that all reach that limit may still differ on the barrier. Tunnelling, other conformers and a weakly bound molecule's free gliding are left out, so the spread isn't the whole error. These are single steps on an ideal face, and not rates of growth.", "celsius": [150, 250, 350], "pressures_Pa": {"precursor": 10, "inhibitor": 100, "co-reactant": 100}}, "surfaces": {"Ru(0001)": {"is": "bare Ru(0001)", "work_function_eV": {"r²SCAN+rVV10": 5.15}}, "HfO₂": {"is": "amorphous HfO₂ with 6.7 OH per nm²", "note": "This is one patch of 1.2 nm² of one glass, whose sites differ from each other and from other patches'.", "slab's_band_edges_from_the_vacuum_eV": {"r²SCAN+rVV10": {"highest_filled": -5.69, "lowest_empty": -1.4}, "HSE06-D3(BJ)": {"highest_filled": -6.39, "lowest_empty": -1.07}}}}, "precursor_on_the_clean_surfaces": {"Ru(0001)": {"whole_molecule": {"held_by": "4 bonds between its Hf and the face's Ru and 3 bonds between its Cl and the face's Ru", "shortest_distances_Å": {"its Hf to the face's Ru": 2.54, "its Cl to the face's Ru": 2.45}, "its_most_stretched_bond": "Hf–Cl, by 10%", "bader_charge_of_the_bound_molecule_e": -0.32, "binding_energy_eV": {"r²SCAN+rVV10": -2.91, "rev-vdW-DF2": -2.4, "optB88-vdW": -2.38, "spread": "0.53 eV (18%)"}, "vibrations": "calculated", "desorption": {"log10_prefactor_per_second_at_250_C": 17.1, "log10_rate_constant_per_second": {"r²SCAN+rVV10": [-16.3, -9.9, -5.6], "rev-vdW-DF2": [-10.2, -5.0, -1.4], "optB88-vdW": [-9.9, -4.7, -1.2], "spread": [6.4, 5.2, 4.4]}}}, "fastest_reaction_by_r²SCAN+rVV10_at_250_C": {"equation": "HfCl₄ → HfCl₃* + Cl*", "doubts": ["Some of these results are doubtful; see the notes after them."], "sort": "scission of its Hf–Cl bond", "lengths_at_its_top_Å": {"Hf–Cl, parting": 4.21}, "bader_charge_of_the_gas's_atoms_at_its_end_e": -0.28, "reaction_energy_eV": {"r²SCAN+rVV10": -2.92, "rev-vdW-DF2": -2.41, "optB88-vdW": -2.32, "spread": "0.60 eV (21%)"}, "vibrations": "calculated", "log10_prefactor_per_second_at_250_C": 12.7, "notes_on_the_results": {"doubts": ["By r²SCAN+rVV10 at 250 °C its product mostly falls back, so its rate rests on the assumed further step, and would be higher if that is quicker, as when its parts move apart on the metal or one of them desorbs.", "Its saddle is very loose, or another motion's."]}}}, "HfO₂": {"cell": "1.19 nm², 105 atoms before the gas, 1×1 k-points and 540 eV", "whole_molecule": {"held_by": "2 bonds between its Hf and the face's O, 1 bond between its Cl and the face's Hf and 2 hydrogen bonds between its Cl and the face's H", "shortest_distances_Å": {"its Hf to the face's O": 2.13, "its Cl to the face's Hf": 2.75, "its Cl to the face's H": 2.24}, "its_most_stretched_bond": "Hf–Cl, by 9%", "bader_charge_of_the_bound_molecule_e": -0.12, "binding_energy_eV": {"r²SCAN+rVV10": -2.85, "rev-vdW-DF2": -2.36, "optB88-vdW": -2.59, "HSE06-D3(BJ)": -3.03, "ωB97M-V": -3.01, "spread": "0.67 eV (24%)"}, "vibrations": "calculated", "desorption": {"log10_prefactor_per_second_at_250_C": 17.6, "log10_rate_constant_per_second": {"r²SCAN+rVV10": [-15.0, -8.7, -4.5], "rev-vdW-DF2": [-9.2, -4.1, -0.6], "optB88-vdW": [-11.9, -6.3, -2.5], "HSE06-D3(BJ)": [-17.2, -10.5, -6.0], "ωB97M-V": [-16.9, -10.3, -5.9], "spread": [8.0, 6.4]}}}, "fastest_reaction_by_r²SCAN+rVV10_at_250_C": {"equation": "O–H* + HfCl₄ → O–HfCl₃* + HCl", "sort": "exchange of its Cl with the face's O–H", "lengths_at_its_top_Å": {"O–H, parting": 1.39, "H–Cl, forming": 1.43, "Hf–O, forming": 1.88}, "reaction_energy_with_the_by_product_in_the_gas_eV": {"r²SCAN+rVV10": -1.53, "rev-vdW-DF2": -1.23, "optB88-vdW": -1.38, "HSE06-D3(BJ)": -1.68, "ωB97M-V": -1.65, "spread": "0.45 eV (29%)"}, "desorption_barrier_of_the_by_product_eV": {"r²SCAN+rVV10": 0.39, "rev-vdW-DF2": 0.37, "optB88-vdW": 0.41, "HSE06-D3(BJ)": 0.42, "ωB97M-V": 0.34, "spread": "0.08 eV (21%)"}, "vibrations": "calculated", "log10_prefactor_per_second_at_250_C": 12.5}, "other_reactions": [{"equation": "HfCl₄ → HfCl₃* + Cl*", "r²SCAN+rVV10": {"reaction_energy_eV": -2.65}, "notes_on_the_results": {"doubts": ["At 250 °C its product mostly falls back."]}}]}}, "inhibitor_on_the_clean_surfaces": {"Ru(0001)": {"whole_molecule": {"held_by": "1 bond between its O and the face's Ru", "shortest_distances_Å": {"its O to the face's Ru": 2.15}, "its_most_stretched_bond": "O–H, by 4%", "bader_charge_of_the_bound_molecule_e": -0.04, "binding_energy_eV": {"r²SCAN+rVV10": -1.11, "rev-vdW-DF2": -0.92, "optB88-vdW": -0.95, "spread": "0.19 eV (17%)"}, "vibrations": "calculated", "desorption": {"log10_prefactor_per_second_at_250_C": 16.7, "log10_rate_constant_per_second": {"r²SCAN+rVV10": [4.2, 6.6, 8.2], "rev-vdW-DF2": [6.4, 8.4, 9.7], "optB88-vdW": [6.1, 8.1, 9.5], "spread": [2.2, 1.8, 1.5]}}}, "fastest_reaction_by_r²SCAN+rVV10_at_250_C": {"equation": "AcOH → OAc* + H*, by O–H scission", "doubts": ["Some of these results are doubtful; see the notes after them."], "sort": "scission of its O–H bond", "lengths_at_its_top_Å": {"O–H, parting": 1.25}, "bader_charge_of_the_gas's_atoms_at_its_end_e": -0.89, "reaction_energy_eV": {"r²SCAN+rVV10": -2.26, "rev-vdW-DF2": -1.93, "optB88-vdW": -1.94, "spread": "0.33 eV (15%)"}, "vibrations": "calculated and estimated", "log10_prefactor_per_second_at_250_C": 12.8, "notes_on_the_results": {"doubts": ["Its reaction energy is that of a lower form of the product, to which no way was calculated."]}}, "other_reactions": [{"equation": "AcOH → C₂H₃O₂* + H*, by C–H scission", "doubts": ["Some of these results are doubtful; see the notes after them."], "r²SCAN+rVV10": {"reaction_energy_eV": -1.68}, "notes_on_the_results": {"doubts": ["Its reaction energy is that of a lower form of the product, to which no way was calculated."]}}]}, "HfO₂": {"cell": "1.19 nm², 105 atoms before the gas, 1×1 k-points and 540 eV", "whole_molecule": {"held_by": "1 bond between its O and the face's Hf and 1 hydrogen bond between its H and the face's O", "shortest_distances_Å": {"its O to the face's Hf": 2.34, "its H to the face's O": 1.51}, "its_most_stretched_bond": "O–H, by 7%", "bader_charge_of_the_bound_molecule_e": -0.03, "binding_energy_eV": {"r²SCAN+rVV10": -1.33, "rev-vdW-DF2": -1.14, "optB88-vdW": -1.29, "HSE06-D3(BJ)": -1.31, "ωB97M-V": -1.31, "spread": "0.19 eV (14%)"}, "vibrations": "calculated", "desorption": {"log10_prefactor_per_second_at_250_C": 17.5, "log10_rate_constant_per_second": {"r²SCAN+rVV10": [2.5, 7.3], "rev-vdW-DF2": [4.8, 7.2, 8.9], "optB88-vdW": [3.0, 5.8, 7.7], "HSE06-D3(BJ)": [2.8, 5.6, 7.5], "ωB97M-V": [2.7, 5.6, 7.5]}}}, "fastest_reaction_by_r²SCAN+rVV10_at_250_C": {"equation": "OH* + AcOH → OAc* + H₂O", "sort": "condensation of its O–H with the face's O–H group", "lengths_at_its_top_Å": {"O–H, parting": 1.2, "H–O, forming": 1.23, "Hf–O, forming": 2.49}, "reaction_energy_with_the_by_product_in_the_gas_eV": {"r²SCAN+rVV10": -0.66, "rev-vdW-DF2": -0.55, "optB88-vdW": -0.63, "HSE06-D3(BJ)": -0.63, "ωB97M-V": -0.67, "spread": "0.12 eV (18%)"}, "desorption_barrier_of_the_by_product_eV": {"r²SCAN+rVV10": 0.53, "rev-vdW-DF2": 0.41, "optB88-vdW": 0.46, "HSE06-D3(BJ)": 0.51, "ωB97M-V": 0.46, "spread": "0.12 eV (23%)"}, "vibrations": "calculated and estimated", "log10_prefactor_per_second_at_250_C": 13.1}, "other_reactions": [{"equation": "AcOH → OAc* + H*, by O–H scission", "r²SCAN+rVV10": {"reaction_energy_eV": -1.57}, "notes_on_the_results": {"doubts": ["No barrier was found.", "At 250 °C its product mostly falls back."]}}]}}, "inhibitor_layers": {"Ru(0001)": {"form": "a layer of C₂H₃O₂ from AcOH, held by O–Ru bonds (AcOH → C₂H₃O₂* + ½ H₂)", "molecules_in_the_cell": 12, "molecules_per_nm2": 7.6, "height_Å": 4.6, "bonds_to_the_face": {"O–Ru": {"for_each_molecule": 2.0, "mean_Å": 2.08}}, "share_of_the_face_hidden_from_above": 0.99, "widest_opening_from_above_Å": 0.4, "widest_opening_with_one_missing_Å": 2.1, "energy_of_adding_the_first_eV": {"r²SCAN+rVV10": -1.55, "rev-vdW-DF2": -1.35, "optB88-vdW": -1.44, "spread": "0.20 eV (13%)"}, "loss_by_heat": {"equation": "C₂H₃O₂* → C₂H₃O* + O*", "doubts": ["An acid's layer on a metal may also decompose by C–H scission, which wasn't searched, and so may go far sooner than this.", "Some of these results are doubtful; see the notes after them."], "reaction_energy_eV": {"r²SCAN+rVV10": 2.07, "rev-vdW-DF2": 2.01, "optB88-vdW": 2.04, "spread": "0.06 eV (3%)"}, "vibrations": "calculated and estimated", "log10_rate_of_crossing_its_top_per_molecule_per_second": {"r²SCAN+rVV10": [-19.1, -12.9, -8.7], "rev-vdW-DF2": [-18.3, -12.3, -8.2], "optB88-vdW": [-19.3, -13.0, -8.8], "spread": [1.0, 0.7, 0.6]}, "notes_on_the_results": {"doubts": ["By r²SCAN+rVV10 at 250 °C its product mostly falls back, so its rate of crossing is an upper limit on its decomposing by this path.", "In C₂H₃O₂* → C₂H₃O* + O* nothing was followed to the gas. Its products lie where the path ended, which may be far above their lowest places. So the molecule may decompose nearly as fast as it crosses that top."]}}, "loss_by_H₂O": {"equation": "C₂H₃O₂* + H₂O → AcOH + OH*", "doubts": ["Some of these results are doubtful; see the notes after them."], "note": "In r²SCAN+rVV10 its top is crossed far faster than this, and the rate is set by the escape of what leaves.", "reaction_energy_with_the_by_product_adsorbed_eV": {"r²SCAN+rVV10": 0.48, "rev-vdW-DF2": 0.65, "optB88-vdW": 0.63, "spread": "0.17 eV (35%)"}, "reaction_energy_with_the_by_product_in_the_gas_eV": {"r²SCAN+rVV10": 1.57, "rev-vdW-DF2": 1.38, "optB88-vdW": 1.5, "spread": "0.19 eV (12%)"}, "vibrations": "calculated", "log10_rate_per_molecule_per_second": {"r²SCAN+rVV10": [-10.6, -7.1, -4.7], "rev-vdW-DF2": [-8.4, -5.7, -4.3], "optB88-vdW": [-9.8, -6.5, -4.5], "spread": [2.2, 1.4, 0.4]}, "notes_on_the_results": {"doubts": ["This is of H₂O's binding. The face has rearranged under the bound molecule, in that 1 of its Ru–O bonds parted. The binding includes that, and no barrier to it was searched for."]}}}, "HfO₂": {"height_Å": 2.2, "bonds_to_the_face": {"C–Hf": {"for_each_molecule": 0.2, "mean_Å": 2.74}, "O–Hf": {"for_each_molecule": 2.4, "mean_Å": 2.26}}, "share_of_the_face_hidden_from_above": 0.95, "widest_opening_with_one_missing_Å": 1.4, "energy_of_adding_the_first_eV": {"r²SCAN+rVV10": -0.66, "rev-vdW-DF2": -0.55, "optB88-vdW": -0.63, "HSE06-D3(BJ)": -0.63, "ωB97M-V": -0.67, "spread": "0.12 eV (18%)"}, "loss_by_H₂O": {"equation": "C₂H₃O₂* + H₂O → AcOH + OH*", "doubts": ["Where a top has no imaginary vibration, its softest one is taken as the reaction's.", "Some of these results are doubtful; see the notes after them."], "reaction_energy_with_the_by_product_in_the_gas_eV": {"r²SCAN+rVV10": 0.88, "rev-vdW-DF2": 0.72, "optB88-vdW": 0.86, "ωB97M-V": 0.97}, "vibrations": "calculated", "log10_rate_per_molecule_per_second": {"r²SCAN+rVV10": [-5.6, -4.2, -3.2], "rev-vdW-DF2": [-6.4, -4.9, -3.8], "optB88-vdW": [-5.7, -4.3, -3.3], "HSE06-D3(BJ)": [-6.5, -5.0, -3.9], "ωB97M-V": [-6.0, -4.5, -3.5], "spread": [0.9, 0.7]}, "notes_on_the_results": {"doubts": ["Another proposed path, which might be lower, came to nothing in DFT.", "Its top has no imaginary vibration among the atoms that were moved, so it's very flat, or needs more of the face to move.", "The layer is crowded, in that its weakest molecule gains 0.8 eV less than a lone one in r²SCAN+rVV10. Any one molecule's loss can relieve that, so a fast loss may only thin the layer."]}}, "notes_on_the_results": {"doubts": ["At 200 °C, with the inhibitor at 100 Pa and what it gives off at 0.1 Pa, this layer's free energy is about 0.3 eV a cell above that of a layer of 7 molecules, by r²SCAN+rVV10 and a lone molecule's thermal terms. So it would fill only with more of the inhibitor, or less of that gas."]}}}, "precursor_on_a_full_layer": {"Ru(0001)": {"cell": "1.57 nm², with 184 atoms in the slab and its layer, 2×2 k-points and a cutoff of 540 eV", "whole_molecule": {"held_by": "no bond or hydrogen bond, going by distances", "shortest_distances_Å": {"its Hf to an inhibitor's C": 3.86}, "height_of_its_Hf_above_the_undisturbed_layer's_highest_heavy_atom_Å": 3.8, "bader_charge_of_the_bound_molecule_e": -0.02, "binding_energy_eV": {"r²SCAN+rVV10": -0.37, "rev-vdW-DF2": -0.31, "optB88-vdW": -0.47, "spread": "0.16 eV (43%)"}, "vibrations": "estimated", "desorption": {"log10_rate_constant_per_second": {"r²SCAN+rVV10": ["at once", "at once", "at once"], "rev-vdW-DF2": ["at once", "at once", "at once"], "optB88-vdW": [12.2, 13.0, "at once"]}}}, "fastest_reaction_by_r²SCAN+rVV10_at_250_C": {"equation": "[C₂H₃O₂]* + HfCl₄ → Cl* + [C₂H₃O₂]HfCl₃*, where the inhibitor's group is in square brackets", "doubts": ["Some of these results are doubtful; see the notes after them."], "sort": "an attack at the O that anchors the inhibitor, with a ligand going to the face's Ru", "lengths_at_its_top_Å": {"Hf–Cl, parting": 3.31, "Hf–O, forming": 1.95}, "reaction_energy_eV": {"r²SCAN+rVV10": -0.67, "rev-vdW-DF2": -0.74, "optB88-vdW": -0.83, "spread": "0.16 eV (24%)"}, "vibrations": "estimated", "log10_prefactor_per_second_at_250_C": 12.0, "notes_on_the_results": {"doubts": ["Its product is a neutral HfC₂H₃O₂Cl₃ with no bond to the face or the layer, which could desorb. That wasn't calculated, so its rate isn't that of anything's staying, and leaves out any escape before that product falls back.", "Its product's acid group has another O that could also bond to the Hf. That chelate wasn't searched for, and may be lower."]}}, "other_reactions": [{"equation": "HfCl₄ → HfCl₃* + Cl*", "doubts": ["Some of these results are doubtful; see the notes after them."], "r²SCAN+rVV10": {"reaction_energy_eV": 0.91}, "notes_on_the_results": {"doubts": ["At 250 °C its product mostly falls back.", "The search moved inhibitors by up to 1.9 Å across the face, and the energies include that. No barrier to those moves was calculated, so the layer may block more than this shows."]}}]}, "HfO₂": {"cell": "1.19 nm², with 145 atoms in the slab and its layer, 1×1 k-points and a cutoff of 540 eV", "not_searched": ["The layer leaves no site for exchange of its Cl with the face's O–H.", "The products of an attack at the O that anchors the inhibitor, with a ligand going to the face's Hf didn't keep their bonds as DFT relaxed them."], "whole_molecule": {"held_by": "bonding of its Hf to an inhibitor's O", "shortest_distances_Å": {"its Hf to an inhibitor's O": 2.09}, "height_of_its_Hf_above_the_undisturbed_layer's_highest_heavy_atom_Å": 1.1, "bader_charge_of_the_bound_molecule_e": -0.1, "binding_energy_eV": {"r²SCAN+rVV10": -1.57, "rev-vdW-DF2": -1.36, "optB88-vdW": -1.55, "HSE06-D3(BJ)": -1.67, "ωB97M-V": -1.66, "spread": "0.31 eV (20%)"}, "vibrations": "estimated", "desorption": {"log10_prefactor_per_second_at_250_C": 18.6, "log10_rate_constant_per_second": {"r²SCAN+rVV10": [1.2, 4.5, 6.8], "rev-vdW-DF2": [3.6, 6.5, 8.4], "optB88-vdW": [1.4, 4.7, 6.9], "HSE06-D3(BJ)": [0.0, 3.6, 6.0], "ωB97M-V": [0.0, 3.6, 6.0], "spread": [3.6, 2.9, 2.4]}}}}}, "precursor_on_a_layer_with_one_molecule_missing": {"Ru(0001)": {"cell": "1.57 nm², with 177 atoms in the slab and its layer, 2×2 k-points and a cutoff of 540 eV", "doubts": ["Some of these results are doubtful; see the notes after them."], "whole_molecule": {"held_by": "bonding of its Hf to an inhibitor's O and bonding of its Cl to the face's Ru", "shortest_distances_Å": {"its Cl to the face's Ru": 2.45, "its Hf to an inhibitor's O": 2.0}, "height_of_its_Hf_above_the_undisturbed_layer's_highest_heavy_atom_Å": 0.1, "bader_charge_of_the_bound_molecule_e": 0.01, "binding_energy_eV": {"r²SCAN+rVV10": -1.32, "rev-vdW-DF2": -0.82, "optB88-vdW": -1.09, "spread": "0.50 eV (38%)"}, "vibrations": "estimated", "desorption": {"log10_prefactor_per_second_at_250_C": 17.6, "log10_rate_constant_per_second": {"r²SCAN+rVV10": [2.7, 5.5, 7.4], "rev-vdW-DF2": [8.6, 10.3, 11.5], "optB88-vdW": [7.7, 9.3]}}}, "fastest_reaction_by_r²SCAN+rVV10_at_250_C": {"equation": "[C₂H₃O₂]* + HfCl₄ → Cl* + [C₂H₃O₂]HfCl₃*, where the inhibitor's group is in square brackets", "doubts": ["Its way in between the inhibitors wasn't followed all the way from the gas, and may have a higher point."], "sort": "an attack at the O that anchors the inhibitor, with a ligand going to the face's Ru", "lengths_at_its_top_Å": {"Hf–Cl, parting": 2.51, "Hf–O, forming": 3.05}, "vibrations": "estimated", "log10_prefactor_per_second_at_250_C": 13.1}, "other_reactions": [{"equation": "HfCl₄ → HfCl₃* + Cl*", "doubts": ["Some of these results are doubtful; see the notes after them."], "notes_on_the_results": {"doubts": ["Its product is a lower form that another search met, perhaps at another place, and no path to that form was searched.", "The search moved inhibitors by up to 2.4 Å across the face, and the energies include that. No barrier to those moves was calculated, so the layer may block more than this shows."]}}], "notes_on_the_results": {"doubts": ["The search moved inhibitors by up to 1.9 Å across the face, and the energies include that. No barrier to those moves was calculated, so the layer may block more than this shows."]}}, "HfO₂": {"cell": "1.19 nm², with 140 atoms in the slab and its layer, 1×1 k-points and a cutoff of 540 eV", "whole_molecule": {"held_by": "bonding of its Hf to an inhibitor's O and hydrogen bonding of its Cl to the face's H", "shortest_distances_Å": {"its Cl to the face's H": 2.47, "its Hf to an inhibitor's O": 2.06}, "height_of_its_Hf_above_the_undisturbed_layer's_highest_heavy_atom_Å": 0.2, "bader_charge_of_the_bound_molecule_e": -0.1, "binding_energy_eV": {"r²SCAN+rVV10": -1.65, "rev-vdW-DF2": -1.39, "optB88-vdW": -1.65, "HSE06-D3(BJ)": -1.79, "ωB97M-V": -1.81, "spread": "0.42 eV (25%)"}, "vibrations": "estimated", "desorption": {"log10_prefactor_per_second_at_250_C": 18.2, "log10_rate_constant_per_second": {"r²SCAN+rVV10": [-1.2, 2.5, 5.0], "rev-vdW-DF2": [1.9, 5.0, 7.1], "optB88-vdW": [-1.3, 2.4, 4.9], "HSE06-D3(BJ)": [-3.0, 1.1, 3.8], "ωB97M-V": [-3.1, 0.9, 3.7], "spread": [5.0, 4.1, 3.4]}}}, "other_reactions": [{"equation": "HfCl₄ → HfCl₃* + Cl*", "doubts": ["Some of these results are doubtful; see the notes after them."], "notes_on_the_results": {"doubts": ["No barrier was found.", "At 250 °C its product mostly falls back.", "That nothing hinders its way from the gas is the learned potential's finding alone.", "Other bonds changed too, or an inhibitor was pushed up, and the energies include that."]}}, {"equation": "[C₂H₃O₂]* + HfCl₄ → Cl* + [C₂H₃O₂]HfCl₃*, where the inhibitor's group is in square brackets", "doubts": ["Some of these results are doubtful; see the notes after them."], "notes_on_the_results": {"doubts": ["At 250 °C its product mostly falls back.", "Its saddle is so flat that the precursor's and the reacting atoms' vibrations show no unstable mode, so it may be only a shoulder.", "Other bonds changed too, or an inhibitor was pushed up, and the energies include that."]}}]}}, "comparison": {"about": "These are calculated steps on ideal slabs, and no forecast of whether or where a film grows, even where the methods agree. A rule that we built on such steps called 22 of 50 published cases of selective deposition rightly (44%), where always saying “no selectivity” gets 25. What follows comes from the same states as the rates above. The precursor's uptake is how often an empty site gains it for at least a second. Where the bound molecule stays that long, every collision is assumed to count, less any that a calculated saddle before that state turns back. Otherwise it's the collisions times the chance of its likeliest reaction that leaves its central atom there. It has a range where a product can fall back or carry that atom off, or where the whole molecule, if it ignored its neighbours, would fill most sites but leaves within a second, as the further step that uses that state up takes a second or no time. Where r²SCAN+rVV10 has a by-product leave within that second, its calculated exit is the further step, and gives no range. By our own criterion the inhibitor stays where a lone molecule takes the layer's form within 100 s at 100 Pa, and then can't return to the gas within a second. A form that loses an H to a metal, or an acidic one to a bare metallic nitride's N or a metal's adsorbed O (whose hop to the metal is assumed), stays instead unless it's over 0.2 eV uphill in free energy, with that H adsorbed or gone as H₂ at 0.1 Pa, and always where we lack the H's energy. The layer is then taken to be complete, unless heat removes one of its molecules, or takes one over the top of a scission on a metal (other than a β hydrogen's), within a second, which may only thin it, and the precursor then has no rate. Nor has it where a form that wouldn't last crosses such a top, or loses one of two fragments other than H, sooner than it returns to the gas. Otherwise, where no form stays the surface is taken to be clean, though a few molecules may still break there, and where only another form does, whose layer wasn't calculated, the precursor has no rate. A layer is full by our own cut-off on what a further molecule gains, and a missing molecule's site is as it was before the inhibitor came. Further bonds, cross-links and reactions of a molecule's leftover ligands are left out, and only a few sorts of loss were searched. A form that has given off a by-product is assumed not to return, though on a hydroxylated oxide it might, by taking a neighbouring OH's proton.", "the_inhibitor's_fate": {"Ru(0001)": {"note": "These leave out a possible way of decomposing, which wasn't searched.", "r²SCAN+rVV10": ["stays", "stays", "stays"], "rev-vdW-DF2": ["stays", "stays", "stays"], "optB88-vdW": ["stays", "stays", "stays"]}, "HfO₂": {"note": "These leave out its decomposition, which has no calculated rate.", "r²SCAN+rVV10": ["stays but may not fill its layer", "stays but may not fill its layer", "stays but may not fill its layer"], "rev-vdW-DF2": ["stays but may not fill its layer", "stays but may not fill its layer", "stays but may not fill its layer"], "optB88-vdW": ["stays", "stays", "stays"], "HSE06-D3(BJ)": ["stays but may not fill its layer", "stays but may not fill its layer", "stays but may not fill its layer"], "ωB97M-V": ["stays but may not fill its layer", "stays but may not fill its layer", "stays"]}}, "log10_of_the_precursor's_uptake_on_Ru(0001)_over_that_on_HfO₂": {"without the inhibitor": {"r²SCAN+rVV10": [0.0, 0.0, 0.0], "rev-vdW-DF2": [0.0, 0.0, 0.0], "optB88-vdW": [0.0, 0.0, 0.0], "spread": [0.0, 0.0, 0.0]}}, "at_250_C": {"the inhibitor": "By r²SCAN+rVV10, on Ru(0001) the inhibitor stays, and on HfO₂ it stays but may not fill its layer. On Ru(0001) the layer may decompose far sooner than calculated, by a scission that wasn't searched. On HfO₂ the full layer's free energy is about 0.3 eV a cell above that of 7 of its 8 molecules, with its by-product at 0.1 Pa, so it may not fill. On HfO₂ no rate is given for the layer's loss by heat. The film's own surface is like HfO₂, so in this model further doses of the inhibitor would fare on the film as they do there.", "without the inhibitor": "By r²SCAN+rVV10, on Ru(0001) the precursor binds by 2.9 eV and stays, and is assumed to be taken up at every collision, which is an upper limit, as any barrier on its way in is left out. On HfO₂ the precursor binds by 2.8 eV and stays, and is assumed to be taken up at every collision, which is an upper limit, as any barrier on its way in is left out. Its calculated uptake is within tenfold on the two by all 3 methods. It's over 1 s⁻¹ on both by all 3 methods."}}}